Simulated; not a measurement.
{"formula": "LaVO4", "space_group": "P2_1/c", "property": "relaxed structure and ground state", "method": {"name": "vdW-DF3-opt2", "program": "VASP 6.6.1", "in_general": "The crystal is relaxed with density functional theory in VASP, a plane-wave PAW code, using vdW-DF3-opt2, a nonlocal van der Waals functional, with spin. DFT starts from a learned potential's guess (PET-MAD or PET-OMat) where that lies near the starting structure, and from the starting structure too where the guess goes far. A few collinear magnetic orders are tried wherever a moment survives, and the relaxation keeps the starting symmetry unless such an order lowers it. All this is at 0 K, for perfectly ordered crystals, without zero-point energy, spin–orbit coupling or a Hubbard U. VASP gives the energies, forces and stresses, and our own optimiser moves the atoms and the cell, with the stress corrected for the finite cutoff."}, "values": {"volume_Å3_per_atom": 13.81, "density_g_per_cm3": 5.09, "formation_energy_eV_per_atom": -3.217, "band_gap_eV": 3.48, "least_direct_gap_eV": 3.57, "magnetic_order": "none"}, "structure": {"cell": {"a": 6.708, "b": 7.274, "c": 8.374, "beta": 125.78}, "sites": [["La", "4e", 0.1734, 0.1566, 0.2767], ["V", "4e", 0.3152, 0.6653, 0.1995], ["O", "4e", 0.1113, 0.6547, 0.6137], ["O", "4e", 0.182, 0.0021, 0.7555], ["O", "4e", 0.3431, 0.6058, 0.0169], ["O", "4e", 0.3871, 0.2213, 0.1169]], "relaxed_in": "vdW-DF3-opt2", "starting_structure": "a measured one from the Crystallography Open Database", "before_relaxation": {"space_group": "P2_1/c", "cell": {"a": 6.725, "b": 7.283, "c": 8.399, "beta": 125.8}, "sites": [["La", "4e", 0.1726, 0.1572, 0.2762], ["V", "4e", 0.3143, 0.6648, 0.1992], ["O", "4e", 0.1102, 0.6564, 0.6143], ["O", "4e", 0.1829, 0.0021, 0.7554], ["O", "4e", 0.3413, 0.605, 0.0171], ["O", "4e", 0.3902, 0.2205, 0.1179]]}}, "measured": ["Measured at an unlisted temperature: a = 6.725 Å, b = 7.283 Å, c = 8.399 Å and β = 125.80° (Journal of Applied Crystallography, 2010; COD 2300278). The relaxed volume is 0.7% smaller. In the measured cell, the relaxed fractional coordinates put every atom within 0.02 Å of its measured place."], "notes_on_the_results": {"notes": ["Relaxed LaVO₄: space group P2_1/c, 24 atoms in the primitive cell, 13.81 Å³ per atom, 5.09 g/cm³", "Neighbours: La has 9 O at 2.49 to 2.90 Å [1 more O at 3.33 Å]. V has 4 O at 1.70 to 1.73 Å [VO₄ tetrahedron, angles 101 to 116°]. O1 has 1 V at 1.72 Å and 3 La (1 at 2.55, 1 at 2.65 and 1 at 2.90 Å). O2 has 1 V at 1.73 Å and 2 La at 2.49 and 2.52 Å. O3 has 1 V at 1.70 Å and 2 La at 2.51 and 2.66 Å. O4 has 1 V at 1.71 Å and 2 La at 2.49 and 2.51 Å. The shortest La–V distance is 3.32 Å.", "Formation energy: −3.217 eV per atom, from double hcp La (space group P6_3/mmc), bcc V (space group Im-3m) and O₂ molecules.", "Magnetism: no moments survive from a start with parallel spins.", "Band gap (vdW-DF3-opt2): 3.48 eV, indirect, from the zone-boundary point k = (0.5, 0, 0) to a point near k = (0.49, 0.38, 0.02). The least direct gap is 3.57 eV, at a point near k = (0.33, 0.11, 0.2). Here k is in the reciprocal axes of the conventional cell."]}, "run_times": {"this_calculation": ["The learned potential PET-OMat, first guess at the structure, which DFT may not use (24 atoms): 13 s on 4 vCPUs (AMD EPYC).", "VASP, vdW-DF3-opt2 single point, 2 runs (24 atoms): 2.7 min (16 k-points, spin-polarised, light settings) and 5.2 min (60 k-points) on 32 vCPUs.", "The learned potential PET-OMat, finite-difference Hessian to precondition DFT's relaxation (24 atoms): 11 s on 4 vCPUs (Intel Xeon).", "VASP, vdW-DF3-opt2 relaxation (24 atoms, 16 k-points, 4 steps): 11 min on 32 vCPUs (Intel Xeon).", "VASP, vdW-DF3-opt2 single point with band energies (24 atoms, 36 k-points, bands at 135 k-points): 20 min on 32 vCPUs (AMD EPYC).", "Together these used 21 vCPU-hours."]}}